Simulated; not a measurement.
{"formula": "Cu2AuAsSe4", "space_group": "I-42m", "property": "Bader charges", "method": {"name": "r²SCAN, with Bader's analysis of the density", "program": "our DFT code", "known_error": "In our tests on over 100 crystals, our DFT code's and VASP's mean charges of an element differed by 0.01 e in the median, and by about 0.3 e at most, in perchlorates, where our DFT code's match a calculation with all the electrons."}, "notes": ["A Bader charge is not an oxidation state: in a salt it's usually smaller, and in an alloy it also counts how the atoms share the space.", "Our own script averages the atoms' charges, and gives any maximum of the density on a bond between two like atoms of a non-metal or metalloid to those atoms.", "Electrons between the atoms, as in an electride, count as an atom's unless the density has a maximum there.", "The values leave out spin–orbit coupling.", "The remaining notes are on the crystal's structure and ground state.", "r²SCAN puts Cu's and Ag's filled d levels too high, so such a compound's gap is typically 0.6 to 1.1 eV too narrow, and can close."], "structure": {"cell": {"a": 5.747, "c": 10.959}, "sites": [["Cu", "4d", 0, 0.5, 0.25], ["Au", "2a", 0, 0, 0], ["As", "2b", 0, 0, 0.5], ["Se", "8i", 0.2389, 0.2389, 0.3653]], "relaxed_in": "r²SCAN", "starting_structure": "a calculated one from the Alexandria database"}, "values": {"mean_charges_e": {"Cu": 0.45, "Au": 0.05, "As": 0.56, "Se": -0.38}, "mean_basin_volumes_Å3": {"Cu": 15.0, "Au": 26.0, "As": 19.8, "Se": 26.3}}, "ground_state": {"method": "r²SCAN", "program": "our DFT code", "energy_above_hull_meV_per_atom": 67, "magnetic_order": "none"}, "run_times": {"this_property": ["Our DFT code, r²SCAN single point with Bader charges (8 atoms, 600 k-points): 34 s on 4 vCPUs (AMD EPYC)."]}}